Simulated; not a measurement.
{"fragment": "SiI", "formula": "SiI", "face": "CoSi₂(111)", "about": "Part of a network of reactions for the thermal atomic layer deposition of CoSi2 on itself. The slab was cut from the crystal at rev-vdW-DF2's lattice (a = 5.349 Å), and is 10.7 Å thick, with its lowest 50% of atoms held and Si outermost. In rev-vdW-DF2 it had the lowest surface energy of 18 endings of 9 low-index faces that aren't polar, each in its smallest cell, at chemical potentials midway between those of the film's equilibria with its two neighbouring solids. In rev-vdW-DF2's tests of this slab with Cl, CO and an adatom, a finer k-mesh than the energies' moved an energy of adsorption by up to 0.02 eV (1.6%), a wider cell (where the site was the same) by 0.01 eV (1.2%), and more held layers by 0.09 eV (7.5%), where the percentages are of those energies' mean size.", "method": "Plane-wave PAW DFT. rev-vdW-DF2 made the structures and vibrations, from starts that learned potentials proposed, and r²SCAN+rVV10, optB88-vdW and RPBE are single points on those structures. optB88-vdW is close kin to rev-vdW-DF2, so their agreement shows little, and RPBE has no dispersion, so it binds large fragments too weakly. A star marks what is adsorbed. Each fragment is alone in its cell on a clean face, where a film that grows is crowded and rough. Energies are electronic, with no zero-point energy unless they say so. The slab is Co36Si72, with its lowest 54 atoms held, in a cell of 1.12 nm² by 27.5 Å, with a dipole correction. Its k-mesh is 2×2 shifted for structures and 3×3 shifted for energies, which are extrapolated from a Gaussian smearing of 0.2 eV. Each energy had a search for lower electronic states. rev-vdW-DF2's also tested for a magnet, and the other methods have spin only where it found one. Free molecules and solids were relaxed in rev-vdW-DF2 too, in cells and meshes of their own, and each method has one cutoff for them and the slab. Atoms count as bonded within 1.22 times the sum of their covalent radii plus 0.1 Å, and hollows of different stacking aren't told apart. Wavenumbers are with the slab held still, so by the reduced mass the stretch of a bond to one of its atoms is too low, by up to about half where that atom is much the lighter.", "search": "The learned potential PET-MAD relaxed 40 starts, which were made by docking it at random sites. It then tried 16 changes to the lowest. Another learned potential relaxed 48 more starts. DFT relaxed 2 of the proposed structures.", "known_errors": ["Against 9 binding energies of H, O and small molecules on Ru, Rh and Ir, derived from measurements, the mean absolute error was 0.33 eV (29% of the mean size) in rev-vdW-DF2, 0.49 (43%) in r²SCAN+rVV10, 0.33 (29%) in optB88-vdW and 0.29 (25%) in RPBE. In rev-vdW-DF2, all of them were too strong. RPBE's error is mostly that of NH₃ and two alkanes, which it binds too weakly or not at all. In rev-vdW-DF2, 7 differences between them of over 0.2 eV (0.61 on average) were 25% off, and 100% had the right sign. So rev-vdW-DF2 missed our pass mark (0.2 eV and 25%, with differences under 50% off and 85% right in sign). Trends between faces are barely tested. No measured case had a halogen, a precursor or a large ligand, or was on Mo or a compound.", "A random 75 early fragments were searched again, about three times as hard and from another seed. In rev-vdW-DF2 that found a state over 0.1 eV lower (3% of a mean formation energy) in 6 of them, by at most 0.8 eV. The larger ones among them had had about 50 to 65 starts on PET-MAD, where later ones have 112."], "first_starts_that_became_something_else_on_PET-MAD": {"I* + Si*": 10}, "formation_energy_eV": {"reaction": "SiH4(g) + HI(g) → SiI* + 2.5 H2(g)", "rev-vdW-DF2": -1.53, "r²SCAN+rVV10": -1.84, "optB88-vdW": -1.34, "RPBE": -1.22, "range": "0.62 eV, 42% of their mean size (0.50 eV without RPBE)", "signs": "agree"}, "in_rev-vdW-DF2": {"bonded": "Si to 3 Co and 4 Si", "bonds_to_the_slab_Å": {"Si1–Si(s)": [2.47, 2.47, 2.47, 2.5], "Si1–Co(s)": [2.51, 2.51, 2.51]}, "own_bonds_Å": {"Si1–I2": 2.49}, "bader_charge_e": 0.12, "bader_charges_e": {"Si1": 0.54, "I2": -0.42}, "work_function_eV": {"clean": 5.15, "with_it": 5.12}, "d_band_centre_of_the_bonded_atoms_when_clean_eV": -1.26, "largest_move_of_a_slab_atom_Å": 0.2, "wavenumbers_cm-1": "30 30 96 227 227 388", "poses_and_their_eV_above_it_on_the_structures_mesh": [["Si to 3 Co and 4 Si", 0.0], ["Si to 1 Co and 2 Si; I to 1 Si", 0.22]], "structure_Å": "Si1 0.00 0.00 0.87; I2 0.00 0.00 3.36; Si(s) 0.00 0.00 -1.63; Co(s) -1.79 -1.03 -0.55; Co(s) 1.79 -1.03 -0.55; Co(s) 0.00 2.07 -0.55; Si(s) 2.02 1.17 0.05; Si(s) 0.00 -2.33 0.05; Si(s) -2.02 1.17 0.05"}, "run_times": ["a search for a fragment's poses with the learned potential PET-MAD (110 atoms): 254 s on 16 vCPUs (AMD EPYC).", "relaxations with a learned potential, and not DFT (110 atoms): 6 s on one shared H100.", "rev-vdW-DF2 relaxation of a slab, 3 runs (108 to 110 atoms): 32 to 120 s each on 16 vCPUs (AMD EPYC).", "rev-vdW-DF2 single point on a slab, with a search for lower electronic states, 3 runs (108 to 110 atoms): 19 to 449 s each on 16 vCPUs (AMD EPYC).", "r²SCAN+rVV10 single point on a slab, with a search for lower electronic states, 2 runs (108 to 110 atoms): 115 to 297 s each on 16 vCPUs (AMD EPYC).", "optB88-vdW single point on a slab, with a search for lower electronic states, 2 runs (108 to 110 atoms): 45 to 70 s each on 16 vCPUs (AMD EPYC).", "RPBE single point on a slab, with a search for lower electronic states, 2 runs (108 to 110 atoms): 34 to 68 s each on 16 vCPUs (AMD EPYC).", "rev-vdW-DF2 force constants of an adsorbate by finite differences in the DFT code (110 atoms): 282 s on 16 vCPUs (AMD EPYC)."]}